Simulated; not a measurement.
{"property": "core-level binding energies and their shifts (XPS)", "surface": "bare Pd(111)", "species": "SiH4 (silane), after a reaction on the surface. It is split into SiH (bonded to the surface's Pd) and 3 × H (bonded to the surface's Pd). Within the adsorbate 3 Si–H bonds opened.", "structure_from": "r²SCAN+rVV10 in our DFT code relaxed it, after a search with a learned potential. That search was for the whole adsorbate and met this product on the way, so other products may lie lower, and the barrier to it wasn't calculated. In that functional it lies at -3.69 eV from the clean slab and the free adsorbate.", "series": ["Core levels of the products of the adsorption of the hydrides of Si, P, S and Cl on bare Pd(111), changing the element", "Core levels of the products of the adsorption of the chlorosilanes on bare Pd(111), changing the number of Cl", "Core levels of the products of the adsorption of the methylsilanes on bare Pd(111), changing the number of methyl groups", "Core levels of the products of the adsorption of the dimethylaminosilanes on bare Pd(111), changing the number of amino groups", "Core levels of the products of the adsorption of the compounds SiX4 on bare Pd(111), changing the ligands", "Core levels of the products of the adsorption of the compounds MH4 on bare Pd(111), changing the central atom M", "Core levels of the products of the adsorption of SiH4 on the close-packed faces of bare metals, changing the metal"], "slab": "The slab was cut from the bulk crystal, with 4 atomic layers. The lowest 2 are held at the bulk's places. Here its cell has 64 Pd, Si and 4 H in all, on 1.05 nm², which makes 0.95 of the added species per nm².", "definition": "A binding energy is the energy that takes one electron out of that atom's core shell, with the other electrons relaxed and the nuclei held, as in the main line of an X-ray photoelectron spectrum (XPS). It counts from the Fermi level. For a shift from a gas, the clean face's work function is added. A shift is this line less the other, so that a positive one is a higher binding energy. Its initial-state part is the change in the depth of the shell's Kohn–Sham level without a hole, and its final-state part is the rest, which is negative where the hole is better screened. Satellites, multiplets and vibrations are left out.", "method": "Plane-wave PAW DFT in VASP 6.6.1, in r²SCAN, RPBE and PBEsol, all on that one structure, with a cutoff of 450 eV, real-space projectors, Gaussian smearing of 0.15 eV, a shifted 3×3 mesh, and the Coulomb kernel cut off across the vacuum. The PAW files are Pd, Si_GW and H. Each energy is the difference of two self-consistent total energies, with and without the hole (ΔSCF). The hole is spherical and has no spin, and the rest of the core is frozen. The runs have no spin. The electron goes to the Fermi level. Our own classical correction, for a charge and its mirror image with the calculated dipole, takes out the repulsion of the hole's periodic images. Charges are Bader's, from critic2, and count the hole's own. They're only a rough guide to a shift, since a hole makes its atom's basin swell, and the border between two atoms of one element moves easily. So a species' gain of Bader electrons overstates what the hole draws from the slab, most of all where its atom is bonded to the surface. A bond here is a distance within about 0.4 Å of the sum of two covalent radii. For H that is 0.3 Å, so a line's fragment may be named without an H that bridges to the surface.", "scale": "The calculation gives only differences, so each functional is made to match one measured line of each element, which no shift depends on: Si 2p3/2 at 107.1 eV in SiH4 gas (our estimate from the 107.3 eV that Ozaki et al., 2016 give for Si 2p, which we take for the doublet's centre); Pd 3d5/2 at 335.08 eV from the Fermi level in palladium (as given by NIST Technical Note 1289).", "known_errors": "Our lab check was on faces of metals, clean and with atoms or small molecules. r²SCAN missed 19 measured shifts of the substrate's own top atoms by 0.07 eV on average, or 20% of their mean size (RPBE by 0.06 eV and PBEsol by 0.06 eV), and by 0.1 at most, and had the right sign in 15 of the 15 of 0.2 eV or more. It missed 34 binding energies by 0.20 eV on average, or 0.05% (RPBE by 0.26 eV and PBEsol by 0.27 eV), and by 0.7 at most. In a change of those from one species or surface to another it missed by 0.29 eV, or 23% of the changes' mean size. That met our own marks. It had no case like this one, with such a species on this sort of substrate, so these values' errors may be larger. On the molecules by which we chose the PAW files, r²SCAN's shifts differed on average from those of all-electron PySCF, whose whole core relaxes, by 0.18 eV for Si (7%; 6 molecules; 0.11 eV in the final-state part alone) and 0.12 eV for Pd (in a shift of only 0.0; 2 molecules; 0.01 eV in the final-state part alone). In tests on Al, Cu or Ru, a line moved by 0.02 eV on average and 0.07 at most with the holes twice as far apart, at the same coverage (6 holes, in PBEsol); by 0.01 eV on average and 0.02 at most with a finer k-mesh (6 holes, in PBEsol); by 0.04 eV on average and 0.14 at most with a cutoff of 600 eV and exact projectors (6 holes, in r²SCAN). At the top of a tall species the holes' distance moved one by 0.11 eV. No thicker slab of a metal was tested. No shift of a surface species from a free molecule was checked against measurements, and such a one also has the error of the face's vacuum level. The lines are for this coverage, and include the field of the species in the other cells. In three PBEsol tests outside metals, a quarter of the coverage moved a line by 0.14 to 0.37 eV, or 14 to 27% of the species' change to the vacuum level. A line also depends on its structure: bonds 0.02 Å shorter moved one molecule's Hf 4f by 0.22 eV.", "substrate": {"about": "Its own lines are of a hole in a supercell of 64 atoms of the bulk crystal, at the slab's calculated lattice. The scales' crystals have lattices of their own, so even a pure metal's line can differ a little from the one that sets its scale.", "binding_energy_eV": {"Pd 3d5/2": {"r²SCAN": 335.09, "RPBE": 335.09, "PBEsol": 335.09}}, "clean_face's_work_function_eV": {"r²SCAN": 5.28, "RPBE": 5.08, "PBEsol": 5.4}, "work_function_with_the_species_in_r²SCAN_eV": 5.04}, "lines": [{"line": "Si 2p3/2", "atom": "Si1", "which_is": "Si in SiH, bonded to H, and to 3 Pd of the surface", "atoms_like_it_with_itself": 1, "bond_lengths_ang": {"H": [1.49], "surface Pd": [2.22, 2.23, 2.28]}, "height_over_the_clean_face's_outermost_heavy_atom_ang": 1.6, "binding_energy_eV": {"r²SCAN": 99.45, "RPBE": 99.51, "PBEsol": 99.6}, "shifts": [{"from": "free SiH4's Si bonded to 4 H", "eV": {"r²SCAN": -2.37, "RPBE": -2.51, "PBEsol": -2.11}, "initial-state_part_in_r²SCAN_eV": 1.71, "final-state_part_in_r²SCAN_eV": -4.08}], "in_r²SCAN": {"bader_charge_without_and_with_the_hole_e": [1.82, 0.62], "species'_gain_of_bader_electrons_with_the_hole": 1.87, "correction_for_the_hole's_images_already_included_eV": 0.0}}, {"line": "Pd 3d5/2", "atom": "Pd2", "which_is": "surface Pd bonded to 2 H and 9 Pd, and to Si of the species", "atoms_like_it_with_itself": 1, "bond_lengths_ang": {"H": [1.86, 1.86], "Pd": "2.78 to 2.88", "species Si": [2.28]}, "height_over_the_clean_face's_outermost_heavy_atom_ang": 0.2, "binding_energy_eV": {"r²SCAN": 336.21, "RPBE": 336.11, "PBEsol": 336.05}, "shifts": [{"from": "the substrate's own line", "eV": {"r²SCAN": 1.12, "RPBE": 1.02, "PBEsol": 0.96}, "initial-state_part_in_r²SCAN_eV": 0.5, "final-state_part_in_r²SCAN_eV": 0.62}], "in_r²SCAN": {"bader_charge_without_and_with_the_hole_e": [-0.2, 0.07], "correction_for_the_hole's_images_already_included_eV": 0.0}}, {"line": "Pd 3d5/2", "atom": "Pd3", "which_is": "surface Pd bonded to H and 9 Pd", "atoms_like_it_with_itself": 6, "bond_lengths_ang": {"H": [1.77], "Pd": "2.70 to 2.79"}, "height_over_the_clean_face's_outermost_heavy_atom_ang": 0.0, "binding_energy_eV": {"r²SCAN": 335.13, "RPBE": 335.09, "PBEsol": 335.06}, "shifts": [{"from": "the substrate's own line", "eV": {"r²SCAN": 0.04, "RPBE": 0.0, "PBEsol": -0.03}, "initial-state_part_in_r²SCAN_eV": -0.25, "final-state_part_in_r²SCAN_eV": 0.29}], "in_r²SCAN": {"bader_charge_without_and_with_the_hole_e": [0.0, 0.18], "range_of_the_like_atoms'_initial-state_shifts_from_this_one_eV": [-0.04, 0.05], "correction_for_the_hole's_images_already_included_eV": 0.0}}, {"line": "Pd 3d5/2", "atom": "Pd4", "which_is": "surface Pd bonded to H and 9 Pd, and to Si of the species", "atoms_like_it_with_itself": 1, "bond_lengths_ang": {"H": [1.85], "Pd": "2.72 to 2.90", "species Si": [2.23]}, "height_over_the_clean_face's_outermost_heavy_atom_ang": 0.1, "binding_energy_eV": {"r²SCAN": 336.11, "RPBE": 336.01, "PBEsol": 335.95}, "shifts": [{"from": "the substrate's own line", "eV": {"r²SCAN": 1.03, "RPBE": 0.93, "PBEsol": 0.86}, "initial-state_part_in_r²SCAN_eV": 0.42, "final-state_part_in_r²SCAN_eV": 0.61}], "in_r²SCAN": {"bader_charge_without_and_with_the_hole_e": [-0.33, -0.05], "correction_for_the_hole's_images_already_included_eV": 0.0}}, {"line": "Pd 3d5/2", "atom": "Pd5", "which_is": "surface Pd bonded to 9 Pd, and to Si of the species", "atoms_like_it_with_itself": 1, "bond_lengths_ang": {"Pd": "2.67 to 2.90", "species Si": [2.22]}, "height_over_the_clean_face's_outermost_heavy_atom_ang": 0.0, "binding_energy_eV": {"r²SCAN": 335.93, "RPBE": 335.84, "PBEsol": 335.78}, "shifts": [{"from": "the substrate's own line", "eV": {"r²SCAN": 0.85, "RPBE": 0.75, "PBEsol": 0.69}, "initial-state_part_in_r²SCAN_eV": 0.3, "final-state_part_in_r²SCAN_eV": 0.55}], "in_r²SCAN": {"bader_charge_without_and_with_the_hole_e": [-0.4, -0.13], "correction_for_the_hole's_images_already_included_eV": 0.0}}], "agreement_of_the_functionals": {"shifts_whose_sign_they_agree_on": 4, "shifts_whose_sign_they_disagree_on": 0, "other_shifts_within_0.1_eV_of_zero_in_one_or_more": 1, "their_mean_span": "0.19 eV, or 18% of the shifts' mean size"}, "clean_face's_top_atoms'_binding_energies_in_r²SCAN_eV": ["Pd bonded to 9 Pd, 0.0 Å deep: 334.83", "Pd bonded to 12 Pd, 2.2 Å deep: 335.02"], "structure": {"about": "In Å, with z along the outward normal. The atoms with lines are numbered, and the rest of the species and the slab's nearest atoms follow.", "cell_ang": [[11.004, 0.0, 0.0], [-5.502, 9.529, 0.0], [0.0, 0.0, 20.0]], "atoms": ["Si1 0.00 0.00 0.00", "Pd2 1.56 0.85 -1.44", "Pd3 -6.65 0.84 -1.58", "Pd4 0.18 -1.62 -1.53", "Pd5 -1.28 0.88 -1.58", "H -0.01 0.02 1.49", "H -7.95 -0.01 -0.73", "H 0.18 -3.28 -0.71", "H 1.58 2.57 -0.74", "Pd -3.95 0.84 -1.60", "Pd -2.58 3.23 -1.60", "Pd -5.31 3.20 -1.63", "Pd -2.57 1.63 -3.86", "Pd -1.21 -3.95 -1.57", "Pd 1.59 -3.96 -1.56", "Pd -5.30 -1.56 -1.61", "Pd -5.33 1.62 -3.87", "Pd -2.59 -1.55 -1.58", "Pd 0.15 3.25 -1.56", "Pd -8.08 1.62 -3.83", "Pd 0.19 -3.14 -3.85", "Pd -8.04 3.25 -1.59", "Pd 0.19 1.62 -3.83", "Pd -6.70 -0.76 -3.86", "Pd -8.04 -1.58 -1.57", "Pd -1.19 -0.76 -3.85", "Pd 1.56 -0.75 -3.83"]}, "run_times": ["the ground state of a slab in VASP, in PBEsol and then RPBE and then r²SCAN (69 atoms): 2,609 s on 16 vCPUs (Intel Xeon).", "a core hole of a slab in VASP, in PBEsol and then RPBE and then r²SCAN, 5 runs (69 atoms): 1,193 to 1,695 s each on 16 vCPUs (AMD EPYC, Intel Xeon)."]}